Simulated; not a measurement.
{"formula": "BaCa2As2", "space_group": "P-3m1", "property": "orbital make-up of the electronic states", "method": {"name": "r²SCAN+rVV10, with Löwdin's projections of the states", "program": "our DFT code", "known_error": "In our tests on 61 crystals, our DFT code and VASP agreed within 0.05 eV on a centre and 1 point on a share nine times in ten, but another choice of orbitals often changes a share by 10 to 60% of itself, and typically moves a centre by 0.1 eV, or by 0.3 for an early metal's d and 0.7 for a metal's p."}, "notes": ["Our DFT code projects the states on free atoms' orbitals, made orthogonal by Löwdin's method, and our own script averages over energy, so counts and shares are approximate.", "A shell's centre is the mean energy of the middle 80% of its filled states, over all its element's atoms, and its marks are the means around their 10% and 90% points. Its count includes its share of the bonds, so a formally empty shell has one too.", "Energies are from the valence-band top, and states are counted down to −17 eV. A shell may have gaps between its marks, so its centre is a mean and needn't be a level. Weight in a distant band can pull a mark far out, and the centre too.", "The shares of the highest filled and the lowest empty state are means over any states that are degenerate with them. Those within 0.3 eV can differ, since a flatter band nearby can outweigh that state.", "The rest of the states lies in shells that aren't named, such as most elements' outer s, or in no orbital, as between the atoms. Most metals' empty p shells aren't projected on, so their neighbours' counts and shares take in part of that weight.", "The empty d shells of Ba and Ca are projected on for the shares, and not for the counts.", "The d shells of Ba and Ca are wide enough to take in part of the neighbours' states, so their weight in the filled states can be too high.", "These states are calculated without spin–orbit coupling, which would split Ba 5p.", "The remaining notes are on the crystal's structure and ground state.", "The gap in r²SCAN+rVV10 is typically 20 to 30% too narrow, by our tests."], "values": {"filled_shells": {"Ba 5p": {"electrons_per_atom": 6.0, "centre_eV": -12.59, "lower_mark_eV": -12.7, "upper_mark_eV": -12.3}, "As 4s": {"electrons_per_atom": 1.8, "centre_eV": -8.72, "lower_mark_eV": -8.9, "upper_mark_eV": -8.6}, "As 4p": {"electrons_per_atom": 5.0, "centre_eV": -0.64, "lower_mark_eV": -1.5, "upper_mark_eV": -0.2}}, "shares_within_0.3_eV_of_the_valence_band_top_percent": {"As 4p": 77, "Ca 3d": 15, "Ba 5d": 4, "the rest": 3}, "shares_within_0.3_eV_of_the_conduction_band_bottom_percent": {"Ba 5d": 55, "Ca 3d": 35, "As 4p": 2, "the rest": 8}, "shares_of_the_highest_filled_state_percent": {"As 4p": 75, "Ca 3d": 21, "As 4s": 2, "the rest": 2}, "shares_of_the_lowest_empty_state_percent": {"Ba 5d": 60, "Ca 3d": 33, "the rest": 7}}, "structure": {"cell": {"a": 4.859, "c": 7.948}, "sites": [["Ba", "1a", 0, 0, 0], ["Ca", "2d", "1/3", "2/3", 0.3622], ["As", "2d", "1/3", "2/3", 0.7442]], "relaxed_in": "r²SCAN+rVV10", "starting_structure": "a calculated one, made by putting other elements into a structure from the Materials Project or the Crystallography Open Database and relaxing it with the learned potential PET-OMat"}, "ground_state": {"method": "r²SCAN+rVV10", "program": "our DFT code", "energy_above_hull_meV_per_atom": 0, "magnetic_order": "none"}, "notes_on_the_results": {"notes": ["The highest energy at which Ba 5p holds most of the states is −12.47 eV, and the next band begins 3.25 eV above that."]}, "run_times": {"this_property": ["Our DFT code, r²SCAN+rVV10 single point with density of states, 2 runs (5 atoms, 144 k-points, 1,183-point k-mesh for the density of states): 7 to 9 s each on 16 vCPUs (AMD EPYC).", "Of these, the runs added for the analysis of the shells (methods run: r²SCAN+rVV10) used 1.9 vCPU-minutes.", "Of these, the runs added for the analysis of the band edges (methods run: r²SCAN+rVV10) used 2.4 vCPU-minutes.", "A calculation may also rest on runs that weren't added for it."]}}